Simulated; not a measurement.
{"formula": "Rb3Co2Br8", "space_group": "R-3m", "property": "Bader charges", "method": {"name": "r²SCAN+U+rVV10 (U = 2.3 eV on Co), with Bader's analysis of the density", "program": "our DFT code", "known_error": "In our tests on over 100 crystals, our DFT code's and VASP's mean charges of an element differed by 0.01 e in the median, and by about 0.3 e at most, in perchlorates, where our DFT code's match a calculation with all the electrons."}, "notes": ["Sites are numbered by element in the order of the structure's list, and are given only where an element's atoms differ by 0.05 e or more.", "A Bader charge is not an oxidation state: in a salt it's usually smaller, and in an alloy it also counts how the atoms share the space.", "Our own script averages the atoms' charges, and gives any maximum of the density on a bond between two like atoms of a non-metal or metalloid to those atoms.", "Electrons between the atoms, as in an electride, count as an atom's unless the density has a maximum there.", "The remaining notes are on the crystal's structure and ground state.", "r²SCAN+U+rVV10 can choose the wrong magnetic order, or give one to a crystal that really has none."], "caution": "The crystal's structure or ground state is in some doubt; see the notes after the results.", "structure": {"cell": {"a": 7.26, "c": 28.613}, "sites": [["Rb", "3a", 0, 0, 0], ["Rb", "6c", 0, 0, 0.2065], ["Co", "6c", 0, 0, 0.4045], ["Br", "6c", 0, 0, 0.3218], ["Br", "18h", 0.1597, 0.8403, 0.1038]], "relaxed_in": "r²SCAN+U+rVV10 (U = 2.3 eV on Co)", "starting_structure": "a calculated one from the Alexandria database"}, "values": {"mean_charges_e": {"Rb": 0.87, "Co": 1.07, "Br": -0.59}, "charges_of_unlike_sites_e": {"Br1": -0.64, "Br2": -0.58}, "mean_basin_volumes_Å3": {"Rb": 29.3, "Co": 13.4, "Br": 40.1}}, "ground_state": {"method": "r²SCAN+U+rVV10", "program": "our DFT code", "energy_above_hull_meV_per_atom": 68, "magnetic_order": "ferromagnetic", "kind_of_order_is_decided_in_this_method": false}, "notes_on_the_results": {"notes": ["The remaining notes are on the crystal's structure and ground state.", "The magnetic order is undecided, since the lowest states are too close to rank with confidence.", "The crystal comes out as a metal with its U, which suits insulators: a U favours moments, and an order of charges or orbitals that would open a gap can be missed."]}, "run_times": {"this_property": ["Our DFT code, r²SCAN+U+rVV10 single point with Bader charges (13 atoms, 196 k-points, spin-polarised): 27 s on 16 vCPUs (AMD EPYC)."]}}